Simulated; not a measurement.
{"material": "amorphous Al₄₉B₃₉Si₁₂ oxynitride with 35% N", "nominal_atomic_percent": {"Al": 21.05, "B": 16.76, "N": 19.96, "O": 37.07, "Si": 5.16}, "how_its_cells_were_made": "The learned potential PET-MAD-S 1.6 cooled 6 melts of about 99 atoms (starting temperature 3500 to 3800 K) at 97 to 100 K/ps, with its pressure corrected to DFT's, to 45% of their starting temperature, and then to 300 K in a few ps. VASP, in r²SCAN+rVV10 without spin, then relaxed each glass's atoms and volume at 0 K. Springs kept the hot anions from pairing. So fast a quench leaves more disorder than a real glass has, and the composition may really crystallise or unmix.", "caution": "Some of these results are doubtful; see the notes after them.", "cell": "Number 2 of 6. One cell's values scatter about the glass's.", "atoms_in_the_cell": {"Al": 21, "B": 17, "N": 20, "O": 37, "Si": 5}, "structure": {"method": "A learned potential's quench, last relaxed in r²SCAN+rVV10 by our DFT code.", "cubic_cell_side_angstrom": 10.216, "positions_angstrom": {"Al": [[10.01, 4.88, 6.11], [3.23, 4.16, 10.09], [9.05, 6.54, 2.59], [2.4, 0.37, 3.29], [3.04, 7.66, 1.95], [6.13, 8.36, 5.28], [6.09, 4.79, 2.25], [1.7, 5.03, 2.15], [9.05, 4.86, 0.52], [2.15, 1.52, 8.24], [7.12, 3.56, 6.57], [8.8, 7.8, 6.88], [1.21, 7.11, 7.0], [0.72, 10.19, 6.1], [5.86, 2.19, 3.96], [3.42, 7.96, 5.21], [7.79, 0.9, 6.61], [8.92, 1.71, 4.37], [0.93, 8.62, 9.57], [6.3, 7.78, 2.28], [3.38, 1.98, 5.77]], "B": [[7.06, 2.27, 9.04], [3.72, 4.03, 3.76], [4.8, 7.58, 0.03], [6.97, 3.0, 1.17], [5.23, 5.68, 5.82], [8.74, 8.14, 0.55], [1.08, 7.37, 3.87], [9.99, 9.34, 3.62], [3.7, 8.19, 8.16], [2.11, 10.09, 0.58], [8.23, 9.69, 2.28], [2.54, 6.38, 9.45], [4.69, 9.67, 3.52], [9.71, 4.31, 3.5], [1.47, 2.97, 4.0], [2.44, 2.18, 0.79], [6.76, 7.3, 8.84]], "N": [[8.08, 1.57, 8.27], [3.4, 8.98, 3.37], [4.98, 6.96, 5.29], [3.69, 7.41, 9.33], [10.03, 7.93, 3.41], [2.28, 4.09, 3.7], [6.56, 5.07, 5.69], [9.97, 4.92, 2.18], [7.25, 2.11, 5.25], [2.27, 0.94, 1.49], [6.44, 3.37, 8.36], [7.26, 4.44, 0.68], [6.62, 2.99, 2.53], [8.94, 0.12, 3.21], [0.01, 3.0, 3.96], [7.76, 8.71, 1.51], [2.7, 5.1, 8.72], [9.13, 5.22, 4.5], [4.76, 7.41, 1.43], [7.17, 6.27, 3.02]], "O": [[9.73, 6.38, 6.93], [1.63, 7.52, 5.12], [4.48, 9.39, 5.57], [6.64, 9.73, 6.52], [4.38, 3.07, 4.59], [4.72, 0.82, 3.51], [4.24, 4.96, 6.46], [1.87, 6.71, 2.96], [8.93, 6.75, 0.7], [0.15, 8.76, 7.01], [2.96, 2.28, 9.69], [2.17, 1.78, 4.39], [6.52, 5.96, 8.67], [1.86, 10.18, 9.41], [4.81, 1.47, 6.73], [4.46, 9.36, 8.14], [2.41, 6.0, 0.72], [9.37, 0.73, 5.84], [9.56, 3.78, 9.5], [2.28, 0.58, 6.67], [7.74, 7.93, 8.19], [1.29, 7.08, 8.88], [9.02, 3.66, 6.93], [6.95, 2.02, 0.2], [5.97, 9.0, 3.57], [0.89, 9.93, 4.24], [4.48, 4.84, 2.99], [1.54, 5.24, 6.38], [6.02, 8.0, 9.72], [4.88, 4.49, 0.23], [7.77, 7.54, 5.39], [2.23, 3.47, 1.21], [0.49, 1.88, 8.09], [1.91, 8.76, 0.96], [9.55, 8.93, 10.08], [2.91, 7.87, 7.05], [2.69, 2.99, 7.06]], "Si": [[7.57, 5.96, 4.68], [2.84, 4.61, 7.16], [9.38, 2.71, 8.3], [6.21, 4.6, 9.5], [5.04, 10.14, 6.87]]}}, "density": {"method": "The volume that VASP's r²SCAN+rVV10 gave after the learned potential's quench.", "known_error": "It was 4% from the measured density (root mean square) in 45 oxide glasses and dense films.", "g_per_cm3": 2.75}, "thermal_conductivity": {"method": "Calculated by the harmonic theory of Allen and Feldman, in r²SCAN+rVV10 without spin, by our plane-wave PAW DFT code. That relaxed the cell's atoms again at its volume, to 0.003 eV/Å, and found its force constants by perturbation theory, at 500 eV and Γ. They were interpolated to 4×4×4 wavevectors, with the long-ranged forces of the Born charges. A mode's diffusivity sums its couplings to the others by the heat flux, and we gave that sum's delta function a Gaussian's standard deviation of 1.8 meV, which is four spacings of the lower half of the modes. The modes have Bose–Einstein statistics, and the structure is frozen at every temperature. Anharmonicity, the long free paths of sound waves, any electrons' heat and a film's interfaces are left out.", "known_error": "It usually reads low, and it failed its check on films. For about 55 bulk oxide glasses at room temperature, it gave a median 0.8 of the measured value, and 0.65 to 1.1 for eight in ten. About a quarter of those were measured as diffusivities, which we multiplied by our own heat capacities. For 19 oxide and nitride films the median was 0.8 too, but that range was 0.5 to 1.6, and it predicted the changes between one laboratory's films no better than assuming none. In–Zn and In–Ga–Zn oxides read 0.45 to 0.75, and no oxide of Hf or Zr could be checked. Other temperatures are nearly unchecked, and the cold values can be much lower still, as Si₃N₄'s was at 100 K.", "at_300_k_w_per_m_k": 1.18, "along_x_y_and_z_at_300_k_w_per_m_k": [1.22, 1.16, 1.15], "by_temperature_w_per_m_k": {"100 K": 0.475, "150 K": 0.737, "200 K": 0.931, "250 K": 1.07, "300 K": 1.18, "400 K": 1.31, "500 K": 1.4, "600 K": 1.45}}, "dielectric_response": {"method": "Perturbation theory in r²SCAN+rVV10 by our DFT code, on a shifted 2×2×2 mesh, with the ions' part from the harmonic modes at Γ. One soft mode can dominate that part in a cell.", "known_error": "These weren't themselves checked against measurements. In 356 oxide cells both constants were a median 2% above those of a method in VASP, whose static constant erred by about 25% against measured oxides. That one was 1.6 to 1.8 times too high for five of nine films with much La or Zr, and only 0.4 to 0.6 of the four highest measured constants, those of Nb₂O₅, SrTa₂O₆, LaLuO₃ and a bismuth borate.", "electronic_dielectric_constant": 3.07, "static_dielectric_constant": 9.08, "mean_born_charges_e": {"Al": 2.83, "B": 2.06, "N": -2.1, "O": -1.85, "Si": 3.17}}, "notes_on_the_results": {"caution": ["In this cell, as last relaxed in r²SCAN+rVV10 by our DFT code, boron has only two neighbours within 2 Å at 1 of 17 sites. The learned potential's fast quench often leaves such atoms, which a real glass needn't have. In r²SCAN+rVV10, cells with them typically have a harmonic mode at 1,800 to 2,100 cm⁻¹, which cells without them lack."]}, "run_times": ["r²SCAN+rVV10 relaxation, perturbation theory with a field and Allen–Feldman sums in our DFT code (100 atoms): 341 s on 16 vCPUs (AMD EPYC)."]}